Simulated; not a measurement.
{"formula": "Ni3Cu", "space_group": "C2/m", "property": "relaxed structure and formation energy", "method": {"name": "r²SCAN", "program": "dft", "known_error": "On magnetic metals in our tests, it missed measured formation enthalpies by 0.08 eV per atom and volumes by 2% on average."}, "notes": ["A learned potential took the relaxation's first steps, and DFT finished it. No distortion of lower symmetry was looked for, except any that an order of spins or orbitals brings, so the crystal may be unstable against one.", "The hull is built from a list of measured and predicted phases of these elements, in the same method. Most of those were relaxed by a learned potential and then loosely by DFT, which in a few left the potential's cell as it was.", "In our tests the cohesive energies of 22 transition metals missed by 0.4 eV per atom on average, and a compound carries its elements' errors in proportion.", "The states at the Fermi level are averaged over about 0.1 eV.", "A label such as Ni1 counts that element's sites, in the structure's order.", "The formation energy is relative to ferromagnetic fcc Ni and fcc Cu.", "r²SCAN can give a metal moments that are too large, or that the real one lacks, and can choose the wrong order."], "values": {"formation_energy_eV_per_atom": 0.038, "energy_above_hull_meV_per_atom": 38, "cohesive_energy_eV_per_atom": 4.43, "band_gap_eV": 0.0, "states_at_fermi_level_per_eV_per_atom": 0.89, "unenhanced_sommerfeld_coefficient_mJ_per_K2_per_mol_of_atoms": 2.09, "density_g_per_cm3": 9.28, "volume_Å3_per_atom": 10.72, "magnetic_order": "ferromagnetic", "kind_of_order_is_decided_in_this_method": true, "net_moment_μB_per_formula_unit": 1.94, "dimensions_of_bonding": 3, "is_polar": false, "nearest_neighbours_Å": {"Ni–Ni": 2.45, "Cu–Cu": 2.47}, "neighbours": {"Ni1": "8 Ni (4 at 2.46, 2 at 2.47 and 2 at 2.49 Å) and 4 Cu at 2.48 Å [cuboctahedron]", "Ni2": "9 Ni at 2.45 to 2.50 Å and 3 Cu (1 at 2.47 and 2 at 2.49 Å) [cuboctahedron]", "Cu": "2 Cu at 2.47 Å and 10 Ni (2 at 2.47, 4 at 2.48 and 4 at 2.49 Å) [cuboctahedron]"}, "lowest_mixture_of_other_formulas": [{"formula": "Ni", "share_of_atoms": 0.75}, {"formula": "Cu", "share_of_atoms": 0.25}], "energy_above_that_mixture_meV_per_atom": 38}, "structure": {"cell": {"a": 8.217, "b": 2.471, "c": 4.291, "beta": 100.14}, "sites": [["Ni", "2a", 0, 0, 0], ["Ni", "4i", 0.2522, 0, 0.7542], ["Cu", "2d", 0, 0.5, 0.5]], "relaxed_in": "r²SCAN", "before_relaxation": {"source": "a calculated one from the Alexandria database", "space_group": "C2/m", "cell": {"a": 8.305, "b": 2.495, "c": 4.344, "beta": 99.97}, "sites": [["Ni", "2a", 0, 0, 0], ["Ni", "4i", 0.2521, 0, 0.7539], ["Cu", "2d", 0, 0.5, 0.5]]}}, "notes_on_the_results": {"notes": ["Another structure of this formula, one from Alexandria in space group R-3m, lies 12 meV per atom below the crystal. That structure has a formation energy of 0.026 eV per atom and 10.7 Å³ per atom, and is listed with 4 atoms in its primitive cell. On its own mesh of k-points, that structure's gap is zero in r²SCAN (a full calculation may find another magnetic order)."]}, "run_times": {"relaxation_and_ground_state": ["The learned potential PET-OMat, first guess at the structure, which DFT may not use (4 atoms): 9 s on 4 vCPUs (AMD EPYC).", "r²SCAN single point, 5 runs (4 atoms): from 8 s (1,024 k-points, light settings) to 81 s (1,024 k-points, spin-polarised, light settings) on 4 vCPUs (Intel Xeon), summing to 3.2 min.", "r²SCAN single point, 12 runs (8 atoms, spin-polarised): from 12 s to 1.7 min (both of those: 512 k-points, light settings) on 16 vCPUs (Intel Xeon), summing to 8.4 min.", "r²SCAN relaxation, 4 runs (spin-polarised): from 47 s (4 atoms, 960 k-points, 5 steps) to 3.4 min (4 atoms, 5,184 k-points, 6 steps) on 16 vCPUs (Intel Xeon), summing to 7.5 min.", "r²SCAN single point with band energies, 2 runs (4 atoms, 5,184 k-points, bands at 676 k-points, spin-polarised): 1.9 to 2.5 min each on 16 vCPUs (Intel Xeon).", "Together these used 5.6 vCPU-hours."]}}